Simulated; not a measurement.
{"formula": "AsP", "space_group": "P3m1", "property": "band gap", "method": {"name": "HSE06, without phonons or spin–orbit coupling, but for the values that name the coupling", "program": "dft", "known_error": "In our tests on 27 semiconductors to which it gave under 1 eV, HSE06 missed the measured gap by 0.2 eV on average."}, "notes": ["HSE06's band edges were sought on its k-mesh, at points where the ground state's bands lie at or near their edges, and where its own levels pointed to a narrower gap. So a place that symmetry doesn't fix is usually taken from those bands, and is only rough.", "The change that spin–orbit coupling makes to the gap is from HSE06 made self-consistent with it.", "Coordinates of k are in the reciprocal axes of the conventional cell."], "caution": "The crystal's structure or ground state is in some doubt; see the notes after the results.", "values": {"band_gap_eV": 0.19, "gap_type": "indirect", "valence_top_at": "A", "conduction_bottom_at": "near k = (0.36, 0, 0.12)", "least_direct_gap_eV": 1.85, "least_direct_gap_at": "A", "band_gap_with_spin_orbit_eV": 0.16, "least_direct_gap_with_spin_orbit_eV": 1.84}, "measured": ["Measured on AsP (alloy, Cmce): band gap 0.23 eV (FTIR absorption).", "Measured on P0.5As0.5 (alloy, Cmce): band gap 0.26 eV (absorption edge from polarised infrared reflection)."], "structure": {"cell": {"a": 3.438, "c": 4.575}, "sites": [["As", "1a", 0, 0, 0], ["P", "1b", "1/3", "2/3", 0.2841]], "relaxed_in": "r²SCAN+rVV10", "starting_structure": "a calculated one from the Alexandria database"}, "ground_state": {"method": "r²SCAN+rVV10", "program": "dft", "energy_above_hull_meV_per_atom": 66, "band_gap_eV": 0.0, "magnetic_order": "none"}, "notes_on_the_results": {"notes": ["The remaining notes are on the crystal's structure and ground state.", "Another structure of this formula, one from the Materials Project in space group C2/m, lies 41 meV per atom below the crystal.", "The ground state's bands, in r²SCAN+rVV10, touch or overlap only slightly, and that functional can close a real gap."]}, "run_times": {"this_property": ["HSE06 single point with band energies (2 atoms, 384 k-points, bands at 3 k-points): 15 s on 16 vCPUs (Intel Xeon).", "r²SCAN+SOC single point with band energies (2 atoms, 700 k-points, with a search for the band edges over many further k-points): 6 s on 4 vCPUs (Intel Xeon).", "HSE06+SOC single point with band energies (2 atoms, 384 k-points, bands at 1 k-point): 22 s on 16 vCPUs (AMD EPYC).", "r²SCAN single point, 3 runs (2 atoms): from 3 s (240 k-points) to 11 s (5,445 k-points) on 4 vCPUs (Intel Xeon), summing to 18 s.", "r²SCAN single point with band energies, 3 runs (2 atoms, 972 k-points): from 7 s (bands at 500 k-points) to 13 s (bands at 1,677 k-points) on 4 vCPUs (Intel Xeon), summing to 27 s.", "Together these used 13 vCPU-minutes."]}}